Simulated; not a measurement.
{"material": "amorphous Co₅₈Nb₁₈Si₁₇Al₇", "nominal_atomic_percent": {"Al": 7.0, "Co": 58.0, "Nb": 18.0, "Si": 17.0}, "how_its_cells_were_made": "The learned potential PET-OMat-S 1.0 cooled 4 melts of about 100 atoms (starting temperature 2100 K) at 23 to 24 K/ps, with its pressure corrected to DFT's, to 45% of their starting temperature, and then to 300 K in a few ps. VASP, in r²SCAN at one k-point, with collinear spin from a ferromagnetic start, then relaxed each glass's atoms and volume at 0 K. So fast a quench leaves more disorder than a real glass has, and the composition may really crystallise or unmix.", "cell": "Number 4 of 4. One cell's values scatter about the glass's.", "atoms_in_the_cell": {"Al": 7, "Co": 59, "Nb": 18, "Si": 17}, "structure": {"method": "A learned potential's quench, relaxed in r²SCAN by VASP.", "cubic_cell_side_angstrom": 10.75, "positions_angstrom": {"Al": [[3.55, 6.09, 0.47], [10.71, 9.28, 4.17], [2.57, 3.98, 4.59], [5.52, 0.84, 6.83], [0.54, 2.45, 4.57], [0.96, 3.84, 8.19], [3.56, 9.1, 0.04]], "Co": [[7.66, 6.67, 0.3], [9.79, 6.05, 7.53], [6.29, 6.82, 5.68], [5.44, 7.8, 1.04], [7.89, 1.34, 8.58], [9.5, 10.55, 2.01], [1.12, 10.6, 7.65], [8.06, 7.42, 8.65], [1.14, 1.67, 9.34], [3.09, 5.02, 9.21], [0.96, 0.55, 2.92], [1.73, 7.52, 10.05], [5.03, 3.74, 8.16], [7.55, 4.15, 0.58], [3.22, 0.39, 9.02], [7.09, 2.76, 6.83], [1.86, 9.42, 1.96], [1.22, 0.25, 5.29], [1.48, 8.7, 6.11], [3.36, 10.53, 6.4], [5.96, 9.34, 5.83], [3.5, 7.63, 2.29], [4.32, 10.05, 2.21], [0.36, 5.64, 9.58], [8.65, 5.31, 9.39], [4.48, 5.88, 7.19], [7.13, 5.3, 7.31], [7.67, 1.13, 3.05], [5.78, 8.3, 3.49], [9.79, 10.19, 6.3], [3.95, 8.05, 6.53], [0.39, 4.51, 5.93], [9.53, 0.86, 10.64], [8.5, 5.1, 2.7], [2.28, 6.29, 5.31], [7.54, 9.86, 7.87], [1.04, 6.55, 1.31], [9.94, 7.38, 10.51], [4.06, 7.43, 9.09], [2.76, 5.29, 2.63], [8.12, 9.53, 4.02], [9.72, 7.22, 3.58], [1.48, 7.41, 3.54], [6.24, 8.59, 9.86], [5.45, 1.63, 9.11], [6.14, 2.06, 4.66], [4.77, 3.74, 3.75], [2.93, 4.16, 6.9], [6.83, 4.7, 4.5], [10.47, 2.0, 6.97], [8.17, 8.05, 1.94], [5.39, 10.67, 10.61], [3.92, 2.32, 5.87], [5.33, 1.59, 2.13], [4.97, 3.59, 10.72], [8.85, 5.59, 5.3], [9.66, 0.74, 4.31], [4.93, 9.74, 8.3], [1.65, 2.87, 2.49]], "Nb": [[8.55, 9.42, 10.27], [3.18, 1.07, 0.71], [4.42, 6.24, 4.3], [5.87, 5.55, 1.96], [9.56, 2.74, 2.11], [1.87, 6.47, 7.66], [5.85, 5.78, 9.62], [3.32, 9.13, 4.32], [8.35, 8.11, 6.14], [0.83, 9.9, 10.37], [1.57, 4.05, 0.31], [9.7, 3.08, 9.84], [6.79, 10.0, 1.73], [3.34, 1.35, 3.79], [0.24, 5.01, 3.43], [10.45, 8.4, 8.21], [7.21, 1.75, 0.35], [8.69, 3.07, 4.81]], "Si": [[6.93, 3.24, 2.7], [0.67, 1.56, 0.84], [0.07, 6.88, 5.6], [9.88, 0.28, 8.5], [9.11, 3.88, 7.28], [5.32, 4.11, 5.97], [2.05, 1.78, 6.95], [10.45, 8.43, 1.71], [3.28, 2.74, 9.24], [2.56, 9.0, 8.24], [7.75, 0.47, 5.7], [9.77, 5.19, 0.8], [7.5, 6.85, 3.79], [3.77, 3.41, 1.84], [5.71, 10.67, 4.01], [7.1, 3.52, 9.08], [6.01, 7.77, 7.67]]}}, "density": {"method": "The volume that VASP's r²SCAN gave after the learned potential's quench.", "known_error": "Against 31 measured amorphous metals it was 3% high on average, and its root-mean-square error in a change was 9%.", "g_per_cm3": 7.77}}